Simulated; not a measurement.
{"formula": "Na2Ni2CoO6", "space_group": "C2/m", "property": "band gap", "method": {"name": "HSE06, without phonons or spin–orbit coupling", "program": "dft", "known_error": "In our tests on 44 magnetic insulators of 3d metals, HSE06 missed the measured gap, mostly an edge of absorption, by 0.7 eV on average, and was usually too wide."}, "notes": ["Whether the gap is direct is judged in the zone of the magnetic cell, which is twice as large as the crystal's primitive cell and folds its bands.", "The remaining notes are on the crystal's structure and ground state.", "r²SCAN+U can choose the wrong magnetic order, or give one to a crystal that really has none."], "structure": {"cell": {"a": 5.127, "b": 8.354, "c": 5.675, "beta": 109.23}, "sites": [["Na", "4g", 0, 0.1722, 0], ["Ni", "4h", 0, 0.3338, 0.5], ["Co", "2c", 0, 0, 0.5], ["O", "4i", 0.2612, 0, 0.3213], ["O", "8j", 0.212, 0.1652, 0.6894]], "relaxed_in": "r²SCAN+U (U = 2.4 eV on Ni and 2.3 eV on Co)", "starting_structure": "a calculated one from the Alexandria database"}, "values": {"band_gap_eV": 2.3, "gap_type": "indirect", "least_direct_gap_eV": 2.38, "sizes_of_the_largest_moments_within_atomic_spheres_μB": {"Co": 0.94, "Ni": 0.91, "O": 0.12}}, "ground_state": {"method": "r²SCAN+U", "program": "dft", "energy_above_hull_meV_per_atom": 24, "band_gap_eV": 0.81, "magnetic_order": "antiferromagnetic", "kind_of_order_is_decided_in_this_method": false}, "notes_on_the_results": {"notes": ["The remaining notes are on the crystal's structure and ground state.", "The crystal lies 24 meV per atom above another structure of this formula, one from Alexandria in space group C2, which starts out like this one and relaxes to a lower minimum that is 2% smaller in volume."]}, "run_times": {"this_property": ["HSE06 single point with band energies (22 atoms, 36 k-points, bands at 7 k-points, spin-polarised): 2.4 min on 16 vCPUs (Intel Xeon)."]}}